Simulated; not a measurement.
{"formula": "Rb2HfF6", "space_group": "P-3m1", "property": "electric field gradients and quadrupole couplings", "method": {"name": "r²SCAN", "program": "dft", "known_error": "In our tests on 74 crystals, 83 quadrupole couplings of various elements lay typically 10% from the measured ones, and within 25% four times in five, though small ones can be far off."}, "notes": ["The gradients are for atoms at rest. Vzz is the tensor's principal value of largest size. A coupling is the size of eQVzz/h, for the isotope's tabulated quadrupole moment Q (Stone, IAEA, INDC(NDS)-0833, 2021).", "Spin–orbit coupling is left out, which can move the gradients at and beside Hf. In our tests it moved some heavy elements' by next to nothing, and Bi's in Bi₂Se₃ by over half.", "The remaining notes are on the crystal's structure and ground state.", "The gap of a halide in r²SCAN is typically 25 to 35% too narrow, by our tests."], "values": {"sites": {"Rb": {"Vzz_1e21_V_per_m2": -1.43, "asymmetry": 0.0, "Vzz_axis": "along c", "isotope": "87Rb", "quadrupole_coupling_size_MHz": 4.61, "highest_NQR_line_MHz": 2.31}, "Hf": {"Vzz_1e21_V_per_m2": 10.7, "asymmetry": 0.0, "isotope": "177Hf", "quadrupole_coupling_size_MHz": 869, "highest_NQR_line_MHz": 186}, "F": {"Vzz_1e21_V_per_m2": 2.55, "asymmetry": 0.32}}}, "structure": {"cell": {"a": 6.106, "c": 4.773}, "sites": [["Rb", "2d", "1/3", "2/3", 0.3032], ["Hf", "1a", 0, 0, 0], ["F", "6i", 0.1584, 0.8416, 0.7698]], "relaxed_in": "r²SCAN", "starting_structure": "a measured one from the Crystallography Open Database"}, "ground_state": {"method": "r²SCAN", "program": "dft", "energy_above_hull_meV_per_atom": 0, "magnetic_order": "none"}, "run_times": {"this_property": ["r²SCAN single point with electric field gradients (9 atoms, 252 k-points): 6 s on 4 vCPUs (AMD EPYC)."]}}